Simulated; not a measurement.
{"capacitor": "A film of polar (Pca2₁) ZrO₂ (001), 8 cation planes thick, at the polar bulk's lattice, between Zr-ended ZrN(111) electrodes", "model": "It's a periodic stack at 0 K, which starts as one domain with abrupt, coherent interfaces, though the search may move their outermost anions. One slab of the electrode joins the film's top to the next image's bottom, which shorts the capacitor. The cell's area is 80.0 Å², each plane has 6 of the film's cations, and the electrodes are strained onto it. Unless a change is named, the film starts stoichiometric, with each face ending in half of a plane of O, one for each outermost cation. Polarisation is counted from the cubic fluorite's, with every O kept between its two planes of cations.", "method": "Plane-wave PAW DFT in VASP 6.6.1 at 520 eV, with 2 irreducible k-points, Gaussian smearing of 0.15 eV and no spin. For each face the learned potential PET-MAD proposed structures, from a basin-hopping search of the registry and the outermost atoms' places, at one orientation of the electrode. Where it found several low ones, they were ranked by three DFT steps each, in a film of 6 cation planes whose middle was held as in the bulk. The whole stack's atoms and its third cell vector were then relaxed in r²SCAN+rVV10, with PET-MAD proposing the steps. Every other method is a single point on that structure. A barrier is the distance from the Fermi level to the film's band edge, extrapolated to its outermost cations along the straight line of the electrostatic potential at its middle's atoms, whose slope is the field. In a polar (001) fluorite that line is fitted with a tail from each face, which falls to 31% a plane, so its field is the one that the middle would have without the faces' distortions. r²SCAN+rVV10's edges are those of a crystal that repeats the film's middle, on a Γ-centred mesh and without spin–orbit coupling. Each other method's edges are those, moved by its difference from r²SCAN+rVV10 in the bulk. r²SCAN+rVV10, PBEsol, LDA and RPBE, whose gaps are too small, are each self-consistent in the whole stack, as is TASK, whose gap is wider. The values with HSE06's edges keep r²SCAN+rVV10's potential and Fermi level in the stack. The polarisation is the Berry phase of the crystal that repeats the middle, and the displacement field adds the electrons' response to the film's field, by PBEsol's optical permittivity. A layer's offset is null where it lacks a fifth or more of the bulk's anions. A contact is a pair within 1.2 times the sum of its covalent radii, and isn't a bond where anions lie between two metals.", "known_errors": "These ideal interfaces miss our marks against measured ones, which are rough, oxidised and full of defects. Our 52 barriers with HSE06's edges are a mean of 0.6 eV (28%) off, counting three that we couldn't calculate as wholly wrong, and their changes between electrodes 0.47 eV (94%), with 71% of signs right. In GaN the Fermi level always came out too near the valence band, by up to 1.2 eV. In our own tests, HSE06 in the whole stack differed from its edges alone by a mean of 0.15 eV, and by up to 0.7 (25%). An electrode twice as thick moved two stacks' barriers by up to 0.07 eV (3%), and Quantum ESPRESSO matched VASP's PBEsol barriers to a mean of 0.01 eV (under 1%). The barriers' changes on switching also miss our mark. Eight are a mean of 0.7 eV (130%) from measured ones, which is worse than guessing no change. SrRuO₃'s screening length on BaTiO₃ is 2.1 and 3.4 times two measured ones. An electrode twice as thick moved two stacks' changes by 0.05 eV (14 and 10%). Faces of nearly the same energy can have very different barriers, and the search can miss a lower one. Between HfO₂, Hf₀.₅Zr₀.₅O₂ and ZrO₂ on one electrode, beyond the usual shift between those films, 30% of the barriers differed by over 0.25 eV (14% of their mean), and the worst by 2.5 eV, which can reverse the change on switching. So such a difference may come from the face that was found, and not from the film or electrode.", "numerical_checks": "The relaxation took 9 DFT points, and left a largest force of 0.037 eV/Å. With the faces' tails fitted, r²SCAN+rVV10's voltage across the film, as the top's barrier less the bottom's, is -0.62 V, where a plain line gives -0.39. A single point with spin ended with moments of up to 0.15 µB, on Zr, and an energy 0.035 eV a cell lower. A finer k-mesh moves PBEsol's barriers by up to 0.002 eV (0.1% of its gap), and the voltage across the film from -0.491 to -0.492 V (by 0%). Spin moves r²SCAN+rVV10's barriers by up to 0.020 eV (0.5% of its gap), and the voltage across the film from -0.616 to -0.591 V (by 4%).", "doubts": ["The electrode is strained by up to 6.2%.", "Some of these results are doubtful; see the notes after them."], "the_film's_bulk": {"lattice": "stress-free", "atoms_in_its_cell": 12, "that_cell's_r²SCAN+rVV10_edges_A": [5.269, 5.059, 5.081], "angles_deg": [90.0, 90.0, 90.0], "gaps_eV": {"r²SCAN+rVV10": 4.39, "PBEsol": 3.83, "LDA": 3.79, "RPBE": 3.93, "TASK": 5.1, "HSE06": 5.53}, "the_polar_phase's_r²SCAN+rVV10_polarisation_across_the_film_uC_per_cm2": 54.3, "its_PBEsol_optical_permittivity": 5.43}, "the_electrodes": {"crystal": "rock-salt ZrN", "face": "Zr-ended ZrN(111)", "r²SCAN+rVV10_bulk_a_b_c_A": [4.577, 4.577, 4.577], "principal_strains_to_fit_the_film_percent": [-6.0, -6.2], "atomic_planes": 7, "atoms_in_its_first_plane": {"Zr": 10}}, "on_switching": {"about": "The downward state is the upward one inverted. Each polarity has its own lowest interfaces, so these include any change in their bonding or registry, which a real electrode may not follow. The effective screening length is ε₀ times the barrier's change over the displacement field's, and is negative where that bonding outweighs the imperfect screening.", "either_electrode": {"electron_barrier_with_the_polarisation_pointing_away_less_towards_it_eV": {"r²SCAN+rVV10": 0.62, "PBEsol": 0.49, "LDA": 0.47, "RPBE": 0.54, "TASK": 0.84, "the_methods_agree_in_sign": "yes", "PBEsol_on_a_finer_k-mesh": 0.49, "r²SCAN+rVV10_with_spin": 0.59}, "r²SCAN+rVV10_effective_screening_length_A": 0.059}}, "polarised_upwards": {"outcome": "It stays polar, with 88% of the bulk's polarisation across its middle.", "between_the_outermost_cation_planes_A": 17.58, "barriers_at_the_bottom_and_top_eV": {"HSE06's edges on r²SCAN+rVV10's line-up": {"for_electrons": [1.18, 0.57], "for_holes": [4.37, 4.98]}, "r²SCAN+rVV10": {"for_electrons": [0.77, 0.16], "for_holes": [3.64, 4.26]}, "PBEsol": {"for_electrons": [0.65, 0.16], "for_holes": [3.2, 3.69]}, "LDA": {"for_electrons": [0.62, 0.15], "for_holes": [3.19, 3.65]}, "RPBE": {"for_electrons": [0.67, 0.13], "for_holes": [3.28, 3.82]}, "TASK": {"for_electrons": [0.93, 0.09], "for_holes": [4.19, 5.03]}, "PBEsol_on_a_finer_k-mesh": {"for_electrons": [0.65, 0.15], "for_holes": [3.2, 3.69]}, "r²SCAN+rVV10_with_spin": {"for_electrons": [0.77, 0.18], "for_holes": [3.65, 4.24]}}, "upward_field_in_the_film_MV_per_cm": {"r²SCAN+rVV10": -3.5, "PBEsol": -2.8, "LDA": -2.7, "RPBE": -3.1, "TASK": -4.8}, "r²SCAN+rVV10_in_the_middle": {"upward_polarisation_of_its_structure_at_no_field_uC_per_cm2": 47.8, "upward_displacement_field_uC_per_cm2": 46.1, "strain_across_the_film_percent": 0.2}, "r²SCAN+rVV10_cation_planes_from_the_bottom": {"height_A": [0.0, 2.5, 5.05, 7.6, 10.14, 12.69, 15.24, 17.58], "cations'_offset_above_their_layer's_anions_A": [null, 0.25, 0.26, 0.26, 0.26, 0.25, 0.2, null], "that_offset_in_the_bulk_A": [0.29, 0.29, 0.29, 0.29, 0.29, 0.29, 0.29, 0.29], "states_at_the_Fermi_level_per_eV_and_cation": [0.11, 0.013, 0.0022, 0.0041, 0.019, 0.2, 0.29, 0.43], "nearest_phase_of_each_pair_of_neighbouring_layers": ["polar upwards", "polar upwards", "polar upwards", "polar upwards", "polar upwards", "polar upwards", "polar upwards, but distorted"], "cations'_mean_Bader_charge_e": [2.26, 2.67, 2.68, 2.68, 2.68, 2.65, 2.62, 1.94]}, "r²SCAN+rVV10_interfaces": {"bottom": {"outermost_cations_to_the_electrode's_first_plane_A": 2.96, "that_plane's_buckling_A": 0.16, "outermost_non-metals'_heights_beyond_those_cations_A": {"O": [1.4, 1.42, 1.57, 1.61, 1.61, 1.62]}, "contacts_from_the_film_to_the_electrode": [{"pair": "O–Zr", "per_nm2": 22.5, "shortest_and_mean_A": [2.18, 2.26]}, {"pair": "Zr–Zr", "per_nm2": 26.3, "shortest_and_mean_A": [3.14, 3.61]}], "Bader_charge_of_the_electrode's_nearer_half_e_per_nm2": 5.73, "outermost_non-metals'_mean_Bader_charges_e": {"O": -1.41}, "search": "PET-MAD relaxed 192 structures, and DFT tried 4. In J/m² over the chosen one they had 0.00, 0.07, 0.07, 0.17 in r²SCAN+rVV10, roughly, and 0.00, 0.03, 0.04, 0.06 on PET-MAD."}, "top": {"outermost_cations_to_the_electrode's_first_plane_A": 2.77, "that_plane's_buckling_A": 0.21, "outermost_non-metals'_heights_beyond_those_cations_A": {"O": [1.21, 1.21, 1.23, 1.27, 1.34, 1.46]}, "contacts_from_the_film_to_the_electrode": [{"pair": "O–Zr", "per_nm2": 22.5, "shortest_and_mean_A": [2.2, 2.3]}, {"pair": "Zr–Zr", "per_nm2": 27.5, "shortest_and_mean_A": [3.03, 3.48]}], "the_film_is_reconstructed_here": "Its atoms under the outermost cations lie up to 0.8 Å from the bulk's sites.", "Bader_charge_of_the_electrode's_nearer_half_e_per_nm2": 5.48, "outermost_non-metals'_mean_Bader_charges_e": {"O": -1.41}, "search": "PET-MAD relaxed 192 structures, and DFT tried 4. In J/m² over the chosen one they had 0.00, 0.05, 0.05, 0.06 in r²SCAN+rVV10, roughly, and 0.00, 0.01, 0.05, 0.07 on PET-MAD."}}, "r²SCAN+rVV10_structure": {"formula": "O96Zr88N30", "cell_A": [[5.269, 0.0, 0.0], [0.0, 15.177, 0.0], [-1.21, 6.576, 31.612]], "only_these_atoms_are_printed": "those from 0.7 Å inside the outermost cations' planes to 3.7 Å outside", "atoms_x_y_z_A": "Zr 4.42 14.72 -3.04; Zr 1.79 13.22 -3.02; Zr 4.38 5.62 -3.00; Zr 1.74 7.13 -2.99; Zr 1.74 1.07 -2.98; Zr 4.39 11.70 -2.95; Zr 1.77 4.10 -2.94; Zr 4.41 8.64 -2.92; Zr 4.37 2.59 -2.92; Zr 1.75 10.17 -2.88; O 0.91 14.64 -1.62; O 3.50 7.11 -1.61; O 0.87 5.63 -1.61; O 3.56 13.36 -1.57; O 3.56 4.13 -1.42; O 0.93 8.59 -1.40; Zr 2.52 2.60 -0.06; Zr 5.15 10.05 -0.04; Zr 5.08 0.03 0.02; Zr 5.04 5.01 0.02; Zr 2.39 7.63 0.03; Zr 2.47 12.59 0.03; Zr 2.69 0.09 17.45; Zr 4.93 7.43 17.55; Zr 5.00 12.49 17.57; Zr 2.28 5.07 17.61; Zr 5.03 2.71 17.63; Zr 2.26 10.26 17.65; O 4.02 10.83 18.78; O 1.41 12.16 18.79; O 1.49 3.05 18.80; O 3.93 1.38 18.84; O 3.97 13.79 18.91; O 1.43 0.05 19.04; Zr 0.53 4.60 20.23; Zr 3.14 3.06 20.29; Zr 0.54 10.69 20.30; Zr 3.15 12.21 20.32; Zr 3.24 6.16 20.35; Zr 3.27 9.20 20.35; Zr 0.54 1.57 20.36; Zr 0.54 13.72 20.37; Zr 0.64 7.67 20.43; Zr 3.17 0.04 20.44"}}, "notes_on_the_results": {"doubts": ["In this stack, in r²SCAN+rVV10 a band edge at a face is within 0.3 eV of the Fermi level or past it, so carriers may spill into the film and screen it more than they would with the true gap.", "In this stack, the top face's electron barrier hardly rises from PBEsol to r²SCAN+rVV10, though the gap does, so electrons in the film probably pin it, and its value with HSE06's edges may be too high."]}, "run_times": ["r²SCAN+rVV10 relaxation of the film's bulk crystal in VASP (12 atoms): 608 s on 32 vCPUs (AMD EPYC).", "r²SCAN+rVV10, PBEsol, LDA, RPBE, TASK band edges of the film's bulk crystal in VASP (12 atoms): 92 s on 32 vCPUs (AMD EPYC).", "HSE06 band edges of the film's bulk crystal in VASP (12 atoms): 2,387 s on 32 vCPUs (AMD EPYC).", "r²SCAN+rVV10 Berry phases and PBEsol optical permittivity of the film's bulk crystal in VASP (12 atoms): 736 s on 32 vCPUs (AMD EPYC).", "r²SCAN+rVV10 relaxation of an electrode's bulk crystal in VASP (8 atoms): 993 s on 16 vCPUs (AMD EPYC).", "search for an interface's structure with the learned potential PET-MAD, 2 runs (142 atoms): 485 to 503 s each on 32 vCPUs (Intel Xeon).", "first relaxation of a capacitor with the learned potential PET-MAD, 8 runs (178 to 214 atoms): 17 to 28 s each on 8 vCPUs (AMD EPYC).", "r²SCAN+rVV10 relaxation of a capacitor in VASP, with steps from PET-MAD, 8 runs (178 to 214 atoms): 1,954 to 6,522 s each on 32 vCPUs (AMD EPYC, Intel Xeon).", "r²SCAN+rVV10 single point of a capacitor in VASP, with Bader charges by critic2 (214 atoms): 1,818 s on 32 vCPUs (AMD EPYC).", "PBEsol, LDA, RPBE single points of a capacitor in VASP (214 atoms): 1,417 s on 32 vCPUs (AMD EPYC).", "PBEsol single point of a capacitor in VASP (214 atoms): 1,434 s on 32 vCPUs (AMD EPYC).", "r²SCAN+rVV10 single point of a capacitor with spin in VASP (214 atoms): 2,846 s on 32 vCPUs (AMD EPYC).", "TASK single point of a capacitor in VASP (214 atoms): 1,535 s on 32 vCPUs (AMD EPYC).", "r²SCAN+rVV10 band edges and Berry phase of a crystal that repeats the film's middle in VASP (12 atoms): 101 s on 32 vCPUs (Intel Xeon)."]}